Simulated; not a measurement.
{"material": "amorphous SiO₂/largely crystalline HfO₂ with an oxide layer of 75% Al and 25% Ag", "family": "dipole layers between amorphous silica and largely crystalline hafnia", "design": {"dopant": "Al", "codopant": "Ag", "share": 25}, "added_cations_1e14_per_cm2": {"Ag": 1.81, "Al": 5.44}, "method": "Learned potentials made this structure. NEP89 quenched the two films, and PET-MAD relaxed them, and then, with every mass set to 25 u, melted the middle of the stack at 5000 K, held it at 3200 K for 4.5 ps, cooled it to 1400 K in 9 ps and then to 100 K, and relaxed it. r²SCAN at 500 eV (PAW, Γ point, dipole correction) then relaxed it for up to 12 steps, towards 0.12 eV/Å. Atoms tagged 0 stayed where the potentials put them, and those tagged 2 moved as one body. The undoped stacks' and crystalline oxides' values were calculated beforehand in the DFT code, with the same PAW files. A threshold shift is the vacuum step of a blank, which is the same stack with a layer of HfO₂, less this stack's.", "check_against_measurements": "This method missed its check: for six elements, differences between mean shifts were 0.32 V off, where 0.25 was allowed and predicting no change gives 0.44. That supports a large change's direction, and not its size. The other quantities are unchecked. No measured shift was compared for Ag. Measured with Al alone, in other stacks: +40 mV for each 10¹⁴/cm² (Suarez-Segovia et al., IEEE Electron Device Letters), and +0.12 V for 0.56 nm of its oxide (Zheng et al., IEEE Transactions on Electron Devices, 2022).", "limits": "There is no silicon channel, gate metal or fixed charge, and the layer was put at the interface by hand. The potentials have no explicit long-range electrostatics. PET-MAD's energies favour large dipoles more than r²SCAN's do, so it probably exaggerates differences between layers. The slab's free faces can set its gap. The melt's height is fixed by an assumed volume for each oxide, which the added thickness mostly repeats.", "note": "This is one small glass. Its step scatters from glass to glass by 0.6 to 1.2 V, depending on the layer, so only the mean of many is a prediction. A state's shares are as the DFT code divides it among the atoms, and another division would give other shares.", "zero_of_the_shifts": "The blank only adds HfO₂ to HfO₂, which should shift nothing, yet its vacuum step lies 0.26 ± 0.05 V from that of the stack with no layer, for an unknown cause. So the zero of these shifts is unsure by about that much, and those from the blank were mostly more negative than the measured ones.", "threshold_shift_of_all_cells_V": {"mean": -0.353, "standard_error": 0.078, "cells": 125, "mean_from_the_stack_with_no_layer": -0.095}, "r2SCAN": {"vacuum_step_hafnia_less_silica_eV": -0.371, "slab_gap_eV": 3.249, "highest_filled_state_shares": {"Si": 0.0, "O": 0.95, "Hf": 0.05, "Al": 0.0, "Ag": 0.0}, "lowest_empty_state_shares": {"Si": 0.05, "O": 0.47, "Hf": 0.0, "Al": 0.02, "Ag": 0.45}, "threshold_shift_V": -1.424, "largest_force_left_eV_per_angstrom": 0.073, "dopants": {"Ag": {"effective_coordination_number": 4.77, "oxygen_bond_angstrom": 2.523, "share_of_its_oxygens_on_Si": 0.9, "share_of_its_oxygens_on_Hf": 0.0}, "Al": {"effective_coordination_number": 4.09, "oxygen_bond_angstrom": 1.769, "share_of_its_oxygens_on_Si": 0.35, "share_of_its_oxygens_on_Hf": 0.6}}, "Si_O_Si_bridges": 44, "oxygens_on_one_Si": 8, "O_O_bonds": 0}, "structure_from_the_learned_potentials": {"cell_angstrom": [10.5, 10.5, 28.0], "elements": "Si O O Si O O Si O O O O O O O O O O O Si Si O Si O O O O Si Si O O Si O O Si Si O Si O Si Si O O O O Si Si O O O O O O O Si Si O O O Si Si Si O O Si O O O Si O O O Si O O O O Hf O O O O Hf O O O O Hf O O O O O O Hf O Hf O O Hf O O O O Hf Hf Hf Hf Hf O Hf Hf Hf Hf O Hf Hf Hf O Hf O O O O Hf O Hf O O O O O O O O O O Hf O O Hf O Hf O O Al Al O O Al Ag O Al Ag O O O O O O O Al Al", "tags": "001001101000110110010000100110111011001001111000011011011100100101110101111211211112112222121222212212221121211121221122111221112212122211222112111111111111111111", "positions_angstrom": [[9.808, 4.388, 5.854], [6.827, 3.411, 7.648], [9.479, 6.813, 11.962], [0.954, 9.727, 6.302], [6.502, 7.398, 5.306], [5.023, 6.816, 9.669], [3.011, 4.507, 9.02], [2.878, 5.903, 8.21], [8.621, 7.585, 9.634], [0.759, 0.532, 5.316], [5.803, 4.938, 5.858], [9.678, 7.114, 7.31], [5.503, 5.938, 12.102], [4.288, 1.11, 11.404], [9.866, 4.404, 7.469], [3.09, 8.309, 9.23], [9.678, 1.268, 11.719], [4.779, 7.23, 7.143], [6.358, 0.833, 6.29], [8.63, 0.212, 11.067], [8.28, 4.0, 5.46], [10.03, 7.358, 5.746], [0.396, 3.266, 5.361], [7.738, 0.859, 7.188], [6.165, 4.582, 9.988], [0.888, 8.255, 5.62], [6.811, 3.658, 6.052], [9.986, 7.073, 10.467], [2.185, 10.082, 10.966], [4.859, 0.7, 7.006], [0.035, 4.282, 8.96], [2.999, 7.87, 11.984], [6.06, 2.824, 12.308], [3.263, 0.778, 7.44], [5.82, 3.418, 8.895], [3.52, 4.851, 10.548], [3.914, 7.117, 8.486], [10.159, 9.804, 7.324], [5.831, 1.62, 11.249], [6.037, 6.415, 6.501], [4.265, 3.652, 8.467], [0.305, 3.393, 12.783], [5.995, 2.049, 9.692], [1.588, 3.819, 8.831], [5.004, 5.535, 10.682], [0.844, 1.93, 6.166], [7.196, 6.24, 7.66], [6.655, 10.052, 5.308], [10.175, 5.834, 5.18], [1.73, 2.078, 11.046], [10.4, 5.713, 9.689], [2.39, 1.992, 6.729], [0.768, 8.028, 10.414], [2.857, 0.986, 10.614], [7.415, 8.677, 5.703], [8.782, 9.324, 11.866], [9.982, 3.258, 10.123], [3.18, 1.018, 9.027], [9.21, 0.554, 7.835], [8.287, 7.394, 8.078], [0.195, 2.497, 11.429], [6.299, 2.237, 5.445], [8.869, 8.301, 5.058], [2.298, 8.506, 10.676], [10.222, 1.77, 7.366], [8.355, 3.564, 13.265], [7.019, 0.512, 11.377], [6.814, 3.221, 13.722], [7.6, 8.695, 7.345], [8.94, 0.291, 9.438], [2.43, 9.941, 6.97], [9.799, 3.933, 13.984], [3.453, 0.975, 16.813], [4.585, 9.015, 17.839], [6.198, 5.298, 19.322], [6.285, 8.925, 22.93], [6.214, 4.092, 17.796], [4.854, 5.67, 17.153], [2.787, 8.928, 22.932], [6.375, 10.416, 19.362], [7.802, 2.715, 17.102], [9.683, 8.894, 16.909], [6.259, 4.575, 14.407], [4.531, 6.523, 20.928], [2.758, 7.394, 17.417], [6.316, 7.751, 19.083], [4.53, 2.525, 22.504], [9.783, 6.486, 22.889], [1.033, 9.247, 21.119], [2.783, 3.673, 22.942], [9.736, 8.318, 14.616], [6.281, 1.232, 22.875], [6.284, 0.47, 17.124], [2.784, 10.362, 21.399], [1.026, 1.277, 20.919], [6.285, 10.363, 21.402], [4.529, 1.272, 20.918], [8.005, 5.192, 17.446], [9.785, 10.367, 21.405], [9.785, 8.93, 22.937], [9.942, 3.269, 15.446], [4.534, 9.245, 21.113], [8.034, 1.276, 20.923], [4.535, 7.779, 22.509], [0.816, 0.931, 18.797], [7.994, 1.28, 18.777], [1.031, 2.525, 22.509], [2.748, 2.919, 16.703], [6.278, 3.674, 22.932], [9.686, 3.763, 17.419], [8.083, 6.765, 18.769], [3.187, 5.846, 15.868], [8.036, 7.779, 22.509], [8.832, 0.321, 16.718], [6.282, 5.113, 21.408], [2.782, 5.114, 21.414], [1.052, 6.404, 18.488], [0.989, 2.376, 17.453], [1.034, 7.781, 22.514], [9.781, 1.234, 22.88], [0.179, 7.053, 16.626], [2.79, 0.371, 19.251], [1.666, 4.876, 17.077], [9.783, 5.116, 21.415], [8.037, 6.525, 20.927], [2.925, 9.49, 16.741], [7.777, 8.35, 17.271], [9.602, 2.472, 18.95], [8.034, 3.999, 21.122], [8.038, 9.248, 21.116], [10.011, 5.176, 19.034], [2.784, 6.486, 22.885], [9.626, 10.454, 19.283], [2.779, 1.232, 22.87], [1.033, 4.0, 21.127], [6.287, 6.483, 22.88], [4.472, 6.858, 18.762], [2.821, 5.732, 19.356], [4.529, 3.996, 21.117], [8.032, 2.527, 22.509], [9.781, 3.676, 22.941], [4.711, 1.155, 18.639], [6.325, 2.485, 19.092], [1.029, 6.528, 20.931], [0.204, 6.837, 14.893], [7.48, 1.253, 16.058], [9.846, 7.79, 18.743], [7.184, 7.446, 13.52], [8.773, 8.035, 13.116], [8.069, 4.989, 11.402], [4.443, 6.83, 14.462], [6.347, 9.22, 17.981], [6.525, 8.216, 11.298], [3.346, 3.998, 15.217], [1.905, 6.737, 14.475], [4.264, 3.095, 17.963], [9.885, 5.502, 14.226], [1.003, 9.865, 17.365], [6.83, 1.894, 14.623], [3.015, 9.17, 14.854], [3.119, 7.823, 13.731], [5.967, 6.217, 13.776]]}, "structure_after_r2SCAN": {"cell_angstrom": [10.5, 10.5, 28.0], "elements": "Si O O Si O O Si O O O O O O O O O O O Si Si O Si O O O O Si Si O O Si O O Si Si O Si O Si Si O O O O Si Si O O O O O O O Si Si O O O Si Si Si O O Si O O O Si O O O Si O O O O Hf O O O O Hf O O O O Hf O O O O O O Hf O Hf O O Hf O O O O Hf Hf Hf Hf Hf O Hf Hf Hf Hf O Hf Hf Hf O Hf O O O O Hf O Hf O O O O O O O O O O Hf O O Hf O Hf O O Al Al O O Al Ag O Al Ag O O O O O O O Al Al", "tags": "001001101000110110010000100110111011001001111000011011011100100101110101111211211112112222121222212212221121211121221122111221112212122211222112111111111111111111", "positions_angstrom": [[9.808, 4.388, 5.854], [6.827, 3.411, 7.648], [9.522, 6.798, 11.944], [0.954, 9.727, 6.302], [6.502, 7.398, 5.306], [5.008, 6.814, 9.673], [3.014, 4.506, 9.02], [2.878, 5.903, 8.21], [8.611, 7.539, 9.632], [0.759, 0.532, 5.316], [5.803, 4.938, 5.858], [9.678, 7.114, 7.31], [5.613, 5.867, 12.042], [4.274, 0.974, 11.367], [9.866, 4.404, 7.469], [3.086, 8.344, 9.125], [9.695, 1.181, 11.679], [4.779, 7.23, 7.143], [6.358, 0.833, 6.29], [8.6, 0.167, 11.041], [8.28, 4.0, 5.46], [10.03, 7.358, 5.746], [0.396, 3.266, 5.361], [7.738, 0.859, 7.188], [6.182, 4.562, 9.935], [0.888, 8.255, 5.62], [6.811, 3.658, 6.052], [9.976, 7.017, 10.431], [2.144, 9.998, 10.932], [4.859, 0.7, 7.006], [0.03, 4.223, 8.939], [3.008, 7.687, 11.753], [5.926, 2.837, 12.161], [3.263, 0.778, 7.44], [5.811, 3.392, 8.878], [3.538, 4.831, 10.543], [3.914, 7.117, 8.486], [10.159, 9.804, 7.324], [5.777, 1.569, 11.176], [6.037, 6.415, 6.501], [4.265, 3.652, 8.467], [0.275, 3.426, 12.539], [5.935, 1.99, 9.621], [1.598, 3.814, 8.824], [5.03, 5.503, 10.648], [0.844, 1.93, 6.166], [7.196, 6.24, 7.66], [6.655, 10.052, 5.308], [10.175, 5.834, 5.18], [1.725, 1.996, 10.984], [10.352, 5.61, 9.731], [2.39, 1.992, 6.729], [0.748, 7.97, 10.261], [2.838, 0.893, 10.593], [7.415, 8.677, 5.703], [8.698, 9.278, 11.832], [9.961, 3.096, 9.971], [3.181, 0.979, 9.02], [9.21, 0.554, 7.835], [8.287, 7.394, 8.078], [0.18, 2.408, 11.296], [6.299, 2.237, 5.445], [8.869, 8.301, 5.058], [2.266, 8.445, 10.552], [10.222, 1.77, 7.366], [8.298, 3.402, 13.023], [7.002, 0.516, 11.342], [6.772, 3.1, 13.544], [7.6, 8.695, 7.345], [8.914, 0.249, 9.418], [2.43, 9.941, 6.97], [9.736, 3.772, 13.76], [3.476, 0.61, 16.367], [4.613, 8.602, 17.373], [6.234, 4.896, 18.871], [6.31, 8.465, 22.476], [6.23, 3.726, 17.329], [4.834, 5.305, 16.74], [2.812, 8.468, 22.478], [6.409, 10.018, 18.906], [7.83, 2.354, 16.704], [9.694, 8.604, 16.744], [6.299, 4.43, 14.335], [4.557, 6.062, 20.474], [2.736, 7.035, 17.103], [6.299, 7.362, 18.689], [4.555, 2.065, 22.05], [9.808, 6.026, 22.435], [1.059, 8.787, 20.665], [2.809, 3.213, 22.488], [9.767, 8.16, 14.47], [6.306, 0.772, 22.421], [6.234, 0.102, 16.676], [2.809, 9.902, 20.945], [1.051, 0.817, 20.465], [6.311, 9.903, 20.948], [4.555, 0.812, 20.465], [8.034, 4.815, 17.024], [9.81, 9.906, 20.951], [9.81, 8.47, 22.483], [9.978, 2.918, 15.086], [4.56, 8.785, 20.659], [8.059, 0.816, 20.469], [4.56, 7.319, 22.055], [0.842, 0.57, 18.374], [8.009, 0.89, 18.339], [1.056, 2.064, 22.055], [2.771, 2.524, 16.239], [6.304, 3.213, 22.478], [9.724, 3.381, 17.06], [8.053, 6.362, 18.362], [3.11, 5.483, 15.538], [8.062, 7.319, 22.056], [8.784, -0.011, 16.354], [6.307, 4.653, 20.954], [2.808, 4.654, 20.961], [1.054, 6.015, 18.155], [1.041, 2.039, 17.073], [1.06, 7.321, 22.06], [9.807, 0.774, 22.426], [0.218, 6.798, 16.368], [2.822, -0.072, 18.782], [1.607, 4.527, 16.658], [9.809, 4.656, 20.962], [8.062, 6.065, 20.473], [2.918, 9.14, 16.398], [7.782, 7.969, 16.899], [9.639, 2.041, 18.55], [8.06, 3.539, 20.668], [8.063, 8.788, 20.663], [10.024, 4.743, 18.649], [2.809, 6.026, 22.431], [9.653, 9.999, 18.777], [2.805, 0.771, 22.416], [1.058, 3.54, 20.673], [6.312, 6.023, 22.426], [4.472, 6.47, 18.354], [2.845, 5.265, 18.916], [4.554, 3.536, 20.663], [8.057, 2.067, 22.055], [9.806, 3.216, 22.487], [4.744, 0.792, 18.184], [6.328, 2.107, 18.639], [1.055, 6.067, 20.477], [0.17, 6.631, 14.647], [7.445, 0.914, 15.669], [9.821, 7.371, 18.487], [7.151, 7.393, 13.496], [8.733, 7.981, 13.056], [8.047, 5.052, 11.4], [4.388, 6.623, 14.267], [6.345, 8.818, 17.553], [6.304, 8.32, 11.448], [3.335, 3.678, 14.791], [1.842, 6.433, 14.143], [4.277, 2.726, 17.492], [9.715, 5.312, 14.134], [1.02, 9.574, 16.948], [6.762, 1.694, 14.312], [2.92, 8.941, 14.5], [3.063, 7.552, 13.492], [5.988, 6.099, 13.742]]}, "run_times": ["melt and quench of 2 cells with the learned potential PET-MAD, 64 runs (162 atoms): 2,179 to 6,500 s each on 4 vCPUs (AMD EPYC, Intel Xeon).", "r²SCAN relaxation, 127 runs (162 atoms): 92 to 948 s each on 16 vCPUs (AMD EPYC, Intel Xeon).", "HSE06 single point, 4 runs (162 atoms): 328 to 1,134 s each on 16 vCPUs (AMD EPYC, Intel Xeon)."]}